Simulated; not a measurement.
{"formula": "RbZnPuSe3", "space_group": "Cmcm", "property": "magnetic ordering temperature, exchange couplings and magnons", "method": {"name": "r²SCAN+rVV10 fit to collinear orders' energies, with a classical Monte Carlo", "program": "The DFT code and UppASD 6.0.2", "known_error": "Our tests had too few crystals with such spins to give its error."}, "notes": ["These values belong to the calculated collinear order, which may well not be the real one, and another order would have others.", "The couplings are from the energies of collinear orders, with the relaxed crystal held. 12 runs were made, in cells of up to 24 atoms. The k-meshes have 32 to 81 points.", "The Curie–Weiss temperature is much rougher than an ordering temperature, and can have the wrong sign where couplings compete.", "With the same couplings, quantum spins S would have mean-field and Curie–Weiss temperatures (S + 1)/S times as large as these classical ones.", "The remaining notes are on the crystal's structure and ground state.", "A partly filled 5f shell has several states in r²SCAN, and a calculation can end in one that is up to 0.1 eV per atom above the lowest, with another gap and another ranking of the magnetic orders.", "r²SCAN puts the filled 5f levels of plutonium too high and the empty ones too low, so the real gap may be much wider than r²SCAN's.", "r²SCAN+rVV10 can choose the wrong magnetic order, or give one to a crystal that really has none."], "caution": "Some of these results are doubtful; see the notes after them.", "values": {"curie_temperature_K": null}, "structure": {"cell": {"a": 4.194, "b": 14.888, "c": 11.182}, "sites": [["Rb", "4c", 0, 0.2571, 0.25], ["Zn", "4c", 0, 0.5402, 0.25], ["Pu", "4a", 0, 0, 0], ["Se", "4c", 0, 0.9402, 0.25], ["Se", "8f", 0, 0.3733, 0.5665]], "relaxed_in": "r²SCAN+rVV10", "starting_structure": "a calculated one from the Alexandria database"}, "ground_state": {"method": "r²SCAN+rVV10", "program": "dft", "energy_above_hull_meV_per_atom": 0, "magnetic_order": "ferromagnetic", "kind_of_order_is_decided_in_this_method": false}, "notes_on_the_results": {"notes": ["The fit is too poor for any of the figures below to be given as a value. Such a misfit comes from couplings of more than two spins, from orbitals that are filled differently in different orders, or from longer couplings than could be fitted.", "They are fitted to E = −Σ J e·e over pairs of unit vectors, so a positive J favours parallel spins. There are 4 couplings, out to 7.7 Å, which take in those of longer bonds. Of the couplings, 3 are too small to tell from none, and taken as none. The model lacks a coupling between spins two steps apart along a row of neighbours, at 8.4 Å, which no order in a merely doubled cell can show. The fit misses the energies by 5.5 meV per spin, where those energies span 37 meV per spin. The spins are Pu 5.0 μB, by the orders' net moments. Spin–orbit coupling is left out, and the functional describes the f moments of Pu badly, so what follows may be far from the truth.", "The chief couplings in meV, each with the first atom's number of such neighbours: Pu–Pu +14.5 (2 at 5.59 Å).", "All of one atom's couplings add up to: Pu +28.9 meV.", "In the model this order is stable against every small turn, so no spiral, canting or other order lies lower.", "In a classical Monte Carlo (UppASD) it orders at 3.5 K, against 112 K in mean field. Its couplings of over a twentieth of the strongest join the spins only into chains. The Monte Carlo's figure then rests on what little holds the order together, and on the shape of the sample that was simulated, so it isn't given as a value. Whether and where the real crystal orders would also depend on quantum fluctuations and on the anisotropy, which is left out. The Curie–Weiss temperature is +112 K for these classical spins.", "Magnons, by UppASD's linear spin-wave theory without anisotropy: their band is 23 meV wide, and some spins twist almost freely, at least in one direction, so no stiffness is given for the long waves.", "The remaining notes are on the crystal's structure and ground state.", "The ground state's moments on plutonium are the spins alone, without the orbital moments that spin–orbit coupling brings. The real moments on plutonium, and their order, may be quite different, or they may vanish.", "The magnetic order is undecided, since the lowest states are too close to rank with confidence."]}, "run_times": {"this_property": ["r²SCAN+rVV10 single point, 12 runs (spin-polarised): from 39 s (12 atoms, 81 k-points) to 4.2 min (24 atoms, 32 k-points) on 16 vCPUs, summing to 25 min.", "UppASD, classical Heisenberg Monte Carlo temperature scan with the model's ground state and spin waves (2 spins and 2 couplings per cell, supercells of some thousands of spins): 29 s on 16 vCPUs (AMD EPYC).", "Together these used 6.8 vCPU-hours."]}}